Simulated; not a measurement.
{"series": "Al(C2H5)3* + CuCl* → Al(C2H5)3Cl* + Cu*, on the clean faces of conductors", "what_changes": "the face", "about": "These values are gathered from the members' own records, and the series may have further members that aren't given here. A pair of members is compared in the methods that have both. The methods disagree on it if two put it in opposite orders, each by more than any stated margin, and it's otherwise too close to tell if one is within that margin. Signs are counted likewise. A percentage is null where the mean size is within the margin. Agreement between methods doesn't show that they're right.", "quantities": [{"quantity": "the reaction's energy, in eV", "methods_and_checks": ["Plane-wave PAW DFT. rev-vdW-DF2 made the structures and vibrations, from starts that learned potentials proposed, and r²SCAN+rVV10, optB88-vdW and RPBE are single points on those structures. optB88-vdW is close kin to rev-vdW-DF2, so their agreement shows little, and RPBE has no dispersion, so it binds large fragments too weakly. A star marks what is adsorbed. Each fragment is alone in its cell on a clean face, where a film that grows is crowded and rough. Energies are electronic, with no zero-point energy unless they say so. Against 9 binding energies of H, O and small molecules on Ru, Rh and Ir, derived from measurements, the mean absolute error was 0.33 eV (29% of the mean size) in rev-vdW-DF2, 0.49 (43%) in r²SCAN+rVV10, 0.33 (29%) in optB88-vdW and 0.29 (25%) in RPBE. In rev-vdW-DF2, all of them were too strong. RPBE's error is mostly that of NH₃ and two alkanes, which it binds too weakly or not at all. In rev-vdW-DF2, 7 differences between them of over 0.2 eV (0.61 on average) were 25% off, and 100% had the right sign. So rev-vdW-DF2 missed our pass mark (0.2 eV and 25%, with differences under 50% off and 85% right in sign). Trends between faces are barely tested. No measured case had a halogen, a precursor or a large ligand, or was on Mo or a compound. In all 26 whole reactions that were checked against tabulated enthalpies (of metal halides, carbonyls and RuO₄), all four methods put the way from the gaseous precursor to the film too far uphill, by a mean 1.6 to 1.9 eV a molecule (47% to 57% of the mean size). Their spread doesn't show this error, and how it's shared among the steps is unknown."], "members": [{"member": "η₂-CuAl(001)", "rev-vdW-DF2": 0.39, "r²SCAN+rVV10": 0.64, "optB88-vdW": 0.26, "RPBE": 0.28}, {"member": "θ-CuAl₂(001)", "note": "Cu* moves distant atoms of the slab by up to 0.63 Å, so its energy may include a change of the face itself.", "rev-vdW-DF2": 0.08, "r²SCAN+rVV10": 0.03, "optB88-vdW": -0.02, "RPBE": -0.02}, {"member": "θ-CuAl₂(101)", "rev-vdW-DF2": 0.18, "r²SCAN+rVV10": 0.36, "optB88-vdW": 0.09, "RPBE": -0.05}]}, {"quantity": "the barrier, as the rise from the reactants to the highest of them, the top and the products, in eV"}]}